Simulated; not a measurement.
{"material": "amorphous SiO₂/largely crystalline HfO₂ with an oxide layer of 75% Nb and 25% Th", "family": "dipole layers between amorphous silica and largely crystalline hafnia", "design": {"dopant": "Nb", "codopant": "Th", "share": 25}, "added_cations_1e14_per_cm2": {"Nb": 5.44, "Th": 1.81}, "method": "Learned potentials made this structure. NEP89 quenched the two films, and PET-MAD relaxed them, and then, with every mass set to 25 u, melted the middle of the stack at 5000 K, held it at 3200 K for 4.5 ps, cooled it to 1400 K in 9 ps and then to 100 K, and relaxed it. r²SCAN at 500 eV (PAW, Γ point, dipole correction) then relaxed it for up to 12 steps, towards 0.12 eV/Å. Atoms tagged 0 stayed where the potentials put them, and those tagged 2 moved as one body. The undoped stacks' and crystalline oxides' values were calculated beforehand in the DFT code, with the same PAW files. A threshold shift is the vacuum step of a blank, which is the same stack with a layer of HfO₂, less this stack's.", "check_against_measurements": "This method missed its check: for six elements, differences between mean shifts were 0.32 V off, where 0.25 was allowed and predicting no change gives 0.44. That supports a large change's direction, and not its size. The other quantities are unchecked. No measured shift was compared for Nb. No measured shift was compared for Th.", "limits": "There is no silicon channel, gate metal or fixed charge, and the layer was put at the interface by hand. The potentials have no explicit long-range electrostatics. PET-MAD's energies favour large dipoles more than r²SCAN's do, so it probably exaggerates differences between layers. The slab's free faces can set its gap. The melt's height is fixed by an assumed volume for each oxide, which the added thickness mostly repeats.", "note": "This is one small glass. Its step scatters from glass to glass by 0.6 to 1.2 V, depending on the layer, so only the mean of many is a prediction. A state's shares are as the DFT code divides it among the atoms, and another division would give other shares.", "zero_of_the_shifts": "The blank only adds HfO₂ to HfO₂, which should shift nothing, yet its vacuum step lies 0.26 ± 0.05 V from that of the stack with no layer, for an unknown cause. So the zero of these shifts is unsure by about that much, and those from the blank were mostly more negative than the measured ones. This layer's mean shift is negative from the blank and positive from the stack with no layer, so the calculation doesn't show which way it moves a threshold.", "threshold_shift_of_all_cells_V": {"mean": -0.131, "standard_error": 0.058, "cells": 126, "mean_from_the_stack_with_no_layer": 0.15}, "r2SCAN": {"vacuum_step_hafnia_less_silica_eV": -1.676, "slab_gap_eV": 3.416, "highest_filled_state_shares": {"Si": 0.04, "O": 0.94, "Hf": 0.0, "Nb": 0.0, "Th": 0.01}, "lowest_empty_state_shares": {"Si": 0.0, "O": 0.31, "Hf": 0.05, "Nb": 0.64, "Th": 0.01}, "threshold_shift_V": 0.714, "largest_force_left_eV_per_angstrom": 0.766, "dopants": {"Nb": {"effective_coordination_number": 4.64, "oxygen_bond_angstrom": 1.923, "share_of_its_oxygens_on_Si": 0.04, "share_of_its_oxygens_on_Hf": 0.62}, "Th": {"effective_coordination_number": 7.66, "oxygen_bond_angstrom": 2.421, "share_of_its_oxygens_on_Si": 0.25, "share_of_its_oxygens_on_Hf": 0.5}}, "Si_O_Si_bridges": 48, "oxygens_on_one_Si": 1, "O_O_bonds": 0}, "structure_from_the_learned_potentials": {"cell_angstrom": [10.5, 10.5, 30.0], "elements": "Si O Si O O Si Si O Si O O O O Si O Si O O O O Si O Si O O Si Si Si O O O O Si O O Si O O O Si O O O Si O Si O O O O O O O Si Si O O O O O O O Si Si Si O Si O O Si O O Hf Hf Hf Hf Hf O O O Hf Hf O Hf Hf O O O O O O Hf O O O O O O Hf Hf O Hf O O O O O O Hf O O O Hf O Hf O Hf Hf O O O O O Hf O Hf O O O O O Hf Hf O Hf Hf O O O O O O O O Nb O Nb Nb O O Th O O O O Nb O O O Th O O O O O Nb O O Nb O O", "tags": "111100101001000000000101111000010101001010100010101100110001111111110011222122222111221121121212111112121112121222121121221212121221122121112122111111111111111111111111111", "positions_angstrom": [[7.035, 4.746, 9.15], [5.041, 2.404, 11.982], [1.154, 0.738, 11.781], [0.32, 8.587, 10.235], [0.617, 8.298, 5.825], [5.634, 7.336, 8.505], [5.329, 3.993, 11.449], [6.863, 6.361, 8.955], [10.459, 8.805, 11.822], [8.092, 10.269, 7.901], [0.619, 5.64, 5.96], [5.112, 8.045, 9.858], [3.835, 1.949, 5.334], [0.667, 4.243, 6.791], [4.625, 6.351, 7.679], [8.202, 0.136, 6.307], [4.425, 3.103, 7.576], [7.179, 9.641, 5.495], [0.771, 4.534, 8.389], [8.822, 2.155, 8.535], [4.677, 1.736, 8.414], [5.674, 4.115, 9.851], [8.435, 2.931, 7.168], [2.773, 9.09, 9.533], [6.645, 4.55, 12.215], [2.945, 6.0, 11.495], [3.953, 1.289, 11.34], [1.352, 7.004, 6.421], [7.817, 1.752, 6.184], [5.42, 7.312, 5.333], [9.778, 3.491, 6.468], [3.376, 7.575, 11.691], [3.579, 0.453, 5.978], [8.098, 2.522, 12.279], [2.006, 3.444, 6.358], [3.89, 8.75, 10.656], [9.753, 10.49, 5.826], [1.272, 7.04, 8.054], [7.834, 10.214, 16.222], [5.799, 8.831, 5.899], [4.33, 10.18, 11.369], [2.869, 7.014, 5.872], [2.547, 1.514, 12.128], [7.788, 0.97, 8.95], [6.238, 1.427, 8.738], [0.658, 9.84, 6.322], [8.223, 4.379, 10.193], [2.009, 0.063, 5.768], [0.02, 5.988, 10.326], [0.725, 9.852, 7.932], [8.002, 0.708, 10.502], [9.132, 9.63, 11.963], [3.978, 0.544, 7.556], [3.627, 3.347, 6.18], [0.068, 5.915, 11.945], [1.17, 0.577, 10.15], [5.976, 8.555, 7.492], [4.214, 4.76, 5.581], [7.401, 4.099, 7.691], [1.619, 5.587, 12.354], [10.282, 7.38, 12.562], [3.865, 1.793, 9.809], [8.176, 4.058, 11.797], [1.151, 5.879, 9.189], [8.697, 0.767, 12.012], [4.103, 4.944, 11.869], [1.248, 9.635, 9.422], [9.431, 4.877, 12.449], [4.566, 9.791, 5.417], [4.319, 6.324, 6.077], [10.254, 1.415, 12.176], [2.591, 5.792, 9.921], [6.778, 4.449, 23.135], [9.365, 2.696, 24.234], [4.114, 9.698, 24.226], [0.269, 6.338, 17.196], [9.367, 9.695, 24.231], [8.218, 0.949, 24.659], [5.368, 6.197, 22.65], [2.647, 6.198, 22.846], [1.531, 4.449, 23.138], [5.125, 6.244, 20.568], [3.924, 0.973, 20.767], [10.36, 2.648, 20.489], [9.364, 6.194, 24.233], [5.409, 4.451, 24.61], [1.218, 7.924, 21.026], [9.304, 6.242, 18.808], [0.158, 7.951, 24.6], [3.971, 4.606, 20.357], [9.224, 4.45, 20.748], [1.531, 7.949, 23.13], [2.816, 0.705, 17.104], [8.217, 4.449, 24.662], [0.147, 2.5, 15.542], [0.158, 4.444, 24.607], [6.544, 8.046, 21.009], [2.145, 6.71, 16.348], [5.212, 3.283, 17.325], [2.373, 4.218, 18.951], [0.797, 4.409, 17.5], [6.78, 7.944, 23.131], [5.105, 2.995, 15.464], [2.644, 2.701, 22.85], [6.433, 0.97, 20.938], [10.161, 8.089, 16.298], [4.11, 6.891, 18.668], [0.12, 2.691, 22.652], [5.116, 2.668, 20.579], [7.899, 6.195, 22.84], [6.58, 9.455, 19.017], [5.365, 2.707, 22.65], [6.781, 0.949, 23.132], [2.644, 9.699, 22.838], [2.56, 0.856, 19.232], [5.407, 0.95, 24.598], [10.342, 9.727, 20.491], [5.231, 9.78, 20.562], [8.218, 7.941, 24.659], [9.24, 0.959, 20.336], [7.893, 2.7, 22.845], [2.968, 7.952, 24.657], [1.206, 0.894, 20.993], [4.115, 2.7, 24.236], [1.443, 6.401, 18.995], [1.528, 0.948, 23.132], [9.176, 7.903, 20.773], [2.968, 0.947, 24.657], [1.296, 2.492, 19.07], [0.116, 9.7, 22.646], [5.408, 7.949, 24.603], [10.472, 6.159, 20.55], [7.751, 4.513, 19.339], [2.967, 4.452, 24.667], [4.116, 6.199, 24.236], [2.626, 8.097, 19.518], [5.367, 9.694, 22.643], [3.978, 7.958, 20.966], [6.74, 6.284, 19.342], [6.469, 4.433, 21.019], [0.123, 6.194, 22.653], [1.262, 4.458, 20.828], [0.158, 0.944, 24.606], [7.89, 9.696, 22.849], [4.38, 10.421, 16.551], [9.183, 3.009, 18.628], [8.391, 8.488, 15.964], [7.184, 5.629, 15.626], [7.721, 7.268, 14.687], [5.28, 6.028, 15.548], [7.802, 0.882, 18.325], [6.489, 2.871, 19.056], [1.209, 9.714, 12.402], [7.432, 4.249, 14.579], [9.092, 9.365, 18.77], [3.937, 6.639, 16.742], [4.864, 0.324, 14.87], [4.336, 8.488, 16.488], [9.281, 5.303, 16.16], [6.671, 1.912, 14.338], [8.037, 2.314, 16.424], [7.756, 0.421, 13.34], [1.313, 9.646, 19.09], [7.537, 7.552, 17.306], [3.722, 4.7, 17.415], [9.657, 3.386, 16.605], [3.87, 9.682, 18.99], [5.609, 1.098, 17.443], [7.813, 7.976, 19.364], [6.824, 4.656, 17.331], [3.816, 2.61, 18.848]]}, "structure_after_r2SCAN": {"cell_angstrom": [10.5, 10.5, 30.0], "elements": "Si O Si O O Si Si O Si O O O O Si O Si O O O O Si O Si O O Si Si Si O O O O Si O O Si O O O Si O O O Si O Si O O O O O O O Si Si O O O O O O O Si Si Si O Si O O Si O O Hf Hf Hf Hf Hf O O O Hf Hf O Hf Hf O O O O O O Hf O O O O O O Hf Hf O Hf O O O O O O Hf O O O Hf O Hf O Hf Hf O O O O O Hf O Hf O O O O O Hf Hf O Hf Hf O O O O O O O O Nb O Nb Nb O O Th O O O O Nb O O O Th O O O O O Nb O O Nb O O", "tags": "111100101001000000000101111000010101001010100010101100110001111111110011222122222111221121121212111112121112121222121121221212121221122121112122111111111111111111111111111", "positions_angstrom": [[7.031, 4.765, 9.11], [5.059, 2.464, 11.924], [1.172, 0.809, 11.767], [0.144, 8.764, 10.262], [0.617, 8.298, 5.825], [5.634, 7.336, 8.505], [5.328, 4.026, 11.402], [6.863, 6.361, 8.955], [10.387, 8.911, 11.872], [8.092, 10.269, 7.901], [0.619, 5.64, 5.96], [5.077, 8.057, 9.838], [3.835, 1.949, 5.334], [0.667, 4.243, 6.791], [4.625, 6.351, 7.679], [8.202, 0.136, 6.307], [4.425, 3.103, 7.576], [7.179, 9.641, 5.495], [0.771, 4.534, 8.389], [8.822, 2.155, 8.535], [4.677, 1.736, 8.414], [5.684, 4.142, 9.826], [8.435, 2.931, 7.168], [2.686, 9.077, 9.601], [6.678, 4.506, 12.205], [2.973, 6.044, 11.491], [3.968, 1.321, 11.337], [1.352, 7.004, 6.421], [7.817, 1.752, 6.184], [5.42, 7.312, 5.333], [9.778, 3.491, 6.468], [3.397, 7.611, 11.716], [3.579, 0.453, 5.978], [8.174, 2.627, 12.218], [2.006, 3.444, 6.358], [3.873, 8.775, 10.654], [9.753, 10.49, 5.826], [1.272, 7.04, 8.054], [7.244, 11.561, 15.954], [5.799, 8.831, 5.899], [4.331, 10.209, 11.35], [2.869, 7.014, 5.872], [2.571, 1.559, 12.132], [7.788, 0.97, 8.95], [6.238, 1.427, 8.738], [0.658, 9.84, 6.322], [8.252, 4.446, 10.12], [2.009, 0.063, 5.768], [0.072, 6.097, 10.309], [0.725, 9.852, 7.932], [8.031, 0.74, 10.534], [9.088, 9.757, 12.186], [3.978, 0.544, 7.556], [3.627, 3.347, 6.18], [0.111, 6.013, 11.925], [1.187, 0.659, 10.139], [5.976, 8.555, 7.492], [4.214, 4.76, 5.581], [7.401, 4.099, 7.691], [1.646, 5.673, 12.361], [10.255, 7.457, 12.557], [3.862, 1.811, 9.805], [8.243, 4.143, 11.697], [1.189, 5.878, 9.174], [8.695, 0.901, 12.082], [4.151, 5.006, 11.864], [1.19, 9.692, 9.444], [9.476, 4.942, 12.356], [4.566, 9.791, 5.417], [4.319, 6.324, 6.077], [10.286, 1.496, 12.188], [2.622, 5.798, 9.923], [6.367, 5.921, 22.675], [8.954, 4.168, 23.774], [3.704, 11.17, 23.766], [-0.064, 7.898, 16.725], [8.956, 11.167, 23.771], [7.807, 2.421, 24.199], [4.958, 7.669, 22.19], [2.236, 7.67, 22.386], [1.12, 5.921, 22.677], [4.753, 7.7, 20.09], [3.559, 2.421, 20.304], [10.008, 4.159, 20.013], [8.953, 7.666, 23.773], [4.998, 5.923, 24.15], [0.835, 9.412, 20.574], [8.918, 7.707, 18.361], [-0.252, 9.423, 24.14], [3.601, 6.034, 19.898], [8.851, 5.937, 20.345], [1.12, 9.421, 22.67], [2.489, 2.069, 16.654], [7.806, 5.921, 24.201], [-0.121, 4.196, 15.063], [-0.253, 5.916, 24.147], [6.163, 9.476, 20.533], [1.826, 8.146, 15.88], [4.913, 4.693, 16.826], [2.008, 5.679, 18.448], [0.409, 5.941, 17.064], [6.369, 9.416, 22.671], [5.134, 4.227, 15.007], [2.233, 4.173, 22.39], [6.073, 2.407, 20.457], [9.758, 9.619, 15.738], [3.689, 8.244, 18.239], [-0.291, 4.163, 22.191], [4.706, 4.153, 20.102], [7.488, 7.667, 22.38], [6.203, 10.874, 18.532], [4.954, 4.179, 22.19], [6.37, 2.421, 22.672], [2.233, 11.171, 22.378], [2.194, 2.328, 18.782], [4.996, 2.422, 24.138], [9.977, 11.183, 20.036], [4.878, 11.215, 20.104], [7.807, 9.413, 24.199], [8.902, 2.444, 19.916], [7.483, 4.172, 22.385], [2.557, 9.424, 24.197], [0.846, 2.369, 20.536], [3.704, 4.172, 23.776], [1.047, 7.914, 18.549], [1.118, 2.42, 22.672], [8.777, 9.344, 20.277], [2.557, 2.419, 24.197], [0.937, 3.955, 18.589], [-0.294, 11.172, 22.186], [4.998, 9.421, 24.142], [10.08, 7.639, 20.085], [7.395, 5.981, 18.902], [2.556, 5.924, 24.207], [3.705, 7.671, 23.776], [2.262, 9.547, 19.068], [4.956, 11.166, 22.183], [3.597, 9.422, 20.513], [6.338, 7.731, 18.828], [6.083, 5.919, 20.569], [-0.287, 7.666, 22.193], [0.889, 5.922, 20.346], [-0.253, 2.416, 24.145], [7.48, 11.168, 22.389], [4.068, 11.765, 16.248], [8.832, 4.53, 18.201], [8.015, 9.996, 15.26], [6.963, 6.968, 15.189], [7.394, 8.53, 14.19], [5.016, 7.318, 15.176], [7.452, 2.336, 18.036], [6.105, 4.343, 18.625], [1.19, 9.785, 12.388], [7.566, 5.435, 14.452], [8.744, 10.857, 18.347], [3.617, 8.008, 16.278], [4.592, 1.534, 14.53], [4.066, 9.837, 16.154], [8.98, 6.917, 15.771], [6.668, 2.733, 14.29], [7.943, 3.464, 16.075], [7.84, 0.75, 13.56], [0.959, 11.11, 18.643], [7.264, 9.016, 16.764], [3.391, 6.074, 16.907], [9.255, 4.94, 16.089], [3.534, 11.122, 18.52], [5.259, 2.536, 17.062], [7.447, 9.404, 18.795], [6.617, 5.996, 16.897], [3.444, 4.048, 18.366]]}, "run_times": ["melt and quench of 2 cells with the learned potential PET-MAD, 64 runs (171 atoms): 2,318 to 5,538 s each on 4 vCPUs (AMD EPYC, Intel Xeon).", "r²SCAN relaxation, 128 runs (171 atoms): 137 to 704 s each on 16 vCPUs (AMD EPYC, Intel Xeon).", "HSE06 single point, 4 runs (171 atoms): 494 to 1,164 s each on 16 vCPUs (AMD EPYC, Intel Xeon)."]}